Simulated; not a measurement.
{"formula": "BaCuOsO5", "space_group": "C2/c", "property": "relaxed structure and formation energy", "method": {"name": "r²SCAN+U (U = 3 eV on Cu)", "program": "dft", "known_error": "On oxides, oxysalts and halides of mono- and divalent Cu in our tests, each left out of the fit of its elements' energies, it missed measured formation enthalpies by 0.02 eV per atom on average. Its competing phases and elements may have used any of our builds. Put on one zero, their energies agreed within 0.13 meV per atom in nine of ten, but about one magnetic run in fifty ended in another state."}, "notes": ["A learned potential took the relaxation's first steps, and DFT finished it. No distortion of lower symmetry was looked for, except any that an order of spins or orbitals brings, so the crystal may be unstable against one.", "The values with spin–orbit coupling rest on a further run, with no atom moved and the spins started along c. All the others leave it out.", "The hull is built from a list of measured and predicted phases of these elements, in the same method. Most of those were relaxed by a learned potential and then loosely by DFT, which in a few left the potential's cell as it was.", "The energies of the metals with a U, and of O₂, F₂ and Cl₂, each have a shift that is fitted to measured formation enthalpies.", "A label such as O1 counts that element's sites, in the structure's order.", "The formation energy is relative to bcc Ba, Cu's fitted energy, hcp Os and O₂'s fitted energy.", "Our list of phases has no other structure of this formula, so none was compared.", "r²SCAN+U can choose the wrong magnetic order, or give one to a crystal that really has none."], "caution": "Some of these results are doubtful; see the notes after them.", "values": {"formation_energy_eV_per_atom": -1.661, "energy_above_hull_meV_per_atom": 51, "band_gap_eV": 0.0, "states_at_fermi_level_per_eV_per_atom": 0.22, "unenhanced_sommerfeld_coefficient_mJ_per_K2_per_mol_of_atoms": 0.51, "density_g_per_cm3": 7.13, "volume_Å3_per_atom": 13.71, "magnetic_order": "antiferromagnetic", "kind_of_order_is_decided_in_this_method": true, "net_moment_μB_per_formula_unit": 0.0, "formation_energy_with_spin_orbit_eV_per_atom": -1.664, "band_gap_with_spin_orbit_eV": 0.0, "states_at_fermi_level_with_spin_orbit_per_eV_per_atom": 0.34, "dimensions_of_bonding": 3, "is_polar": false, "nearest_neighbours_Å": {"Os–O": 1.87, "Cu–O": 1.96, "Ba–O": 2.62}, "neighbours": {"Ba": "9 O (7 at 2.62 to 2.78 and 2 at 3.19 Å) [2 more O at 3.76 Å]", "Cu": "4 O (2 at 1.96 and 2 at 2.03 Å) [CuO₄ tetrahedron, angles 100 to 121°]", "Os": "6 O (2 at 1.87, 2 at 1.89 and 2 at 1.90 Å) [OsO₆ octahedron]", "O1": "2 Os at 1.90 Å (149° apart) and 1 Ba at 2.73 Å", "O2": "1 Os at 1.87 Å, 1 Cu at 1.96 Å (Os–O–Cu 133°) and 2 Ba at 2.62 and 2.78 Å", "O3": "1 Os at 1.89 Å, 1 Cu at 2.03 Å (Os–O–Cu 141°) and 2 Ba at 2.67 and 3.19 Å"}, "shortest_distances_of_other_pairs_Å": {"Ba–Cu": 3.3, "Cu–Os": 3.51, "Ba–Os": 3.59, "Os–Os": 3.66}, "lowest_mixture_of_other_formulas": [{"formula": "BaOs2O6", "space_group": "P-1", "share_of_atoms": 0.375, "formation_energy_eV_per_atom": -1.801, "structure_is_by_analogy": true}, {"formula": "Ba2OsO6", "space_group": "P-3m1", "share_of_atoms": 0.375, "formation_energy_eV_per_atom": -2.221, "structure_is_from": "our own calculations"}, {"formula": "CuO", "space_group": "C2/c", "share_of_atoms": 0.25, "formation_energy_eV_per_atom": -0.813, "structure_is_from": "the Materials Project"}], "energy_above_that_mixture_meV_per_atom": 51}, "structure": {"cell": {"a": 6.621, "b": 9.526, "c": 7.311, "beta": 107.98}, "sites": [["Ba", "4e", 0, 0.3395, 0.25], ["Cu", "4e", 0, 0.6859, 0.25], ["Os", "4a", 0, 0, 0], ["O", "4e", 0, 0.0527, 0.25], ["O", "8f", 0.0888, 0.1815, 0.585], ["O", "8f", 0.2144, 0.4395, 0.9371]], "relaxed_in": "r²SCAN+U (U = 3 eV on Cu)", "before_relaxation": {"source": "a calculated one from the Alexandria database", "space_group": "C2/c", "cell": {"a": 6.868, "b": 9.622, "c": 7.419, "beta": 110.93}, "sites": [["Ba", "4e", 0, 0.3364, 0.25], ["Cu", "4e", 0, 0.6902, 0.25], ["Os", "4a", 0, 0, 0], ["O", "4e", 0, 0.0509, 0.25], ["O", "8f", 0.0888, 0.1847, 0.5887], ["O", "8f", 0.2156, 0.4384, 0.9233]]}}, "notes_on_the_results": {"notes": ["The states at the Fermi level are averaged over about 0.1 eV. Its bands overlap so little that this average may be what gives it most of them, so they and the Sommerfeld coefficient are only rough.", "Through its 9 O, Ba shares edges with 4 Ba, 3 Cu and 4 Os, and corners with 2 Cu and 2 Os. Through its 4 O, Cu shares edges with 3 Ba, and corners with 2 Ba and 4 Os. Through its 6 O, Os shares edges with 4 Ba, and corners with 2 Ba, 4 Cu and 2 Os (Os–O–Os 149°).", "The relaxed crystal is itself among the listed phases, one from Alexandria.", "Occupations of the d shells' natural orbitals, out of 1 for each spin, with U = 3 eV on Cu: Cu, majority 0.99, 0.98, 0.97 × 2, 0.92 and minority 0.99, 0.97, 0.96, 0.95, 0.93.", "It has no gap, as the valence and conduction bands overlap, by at least 0.17 eV.", "With spin–orbit coupling it has no gap, as the valence and conduction bands overlap by at least 0.20 eV. Without it there is none, as they overlap by at least 0.17 eV. The two overlaps come from different k-points, so a change in them needn't all be the coupling's.", "The crystal comes out as a metal with its U, which suits insulators: a U favours moments, and an order of charges or orbitals that would open a gap can be missed."]}, "run_times": {"relaxation_and_ground_state": ["The learned potential PET-MAD, first guess at the structure, which DFT may not use (16 atoms): 10 s on 4 vCPUs (AMD EPYC).", "r²SCAN+U single point, 2 runs (16 atoms): 22 s (100 k-points, light settings) and 32 s (48 k-points, spin-polarised) on 4 vCPUs (Intel Xeon).", "r²SCAN+U single point, 17 runs: from 12 s (16 atoms, 96 k-points, spin-polarised, light settings) to 88 s (32 atoms, 240 k-points, spin-polarised) on 16 vCPUs (Intel Xeon), summing to 12 min.", "r²SCAN+U relaxation, 10 runs: from 18 s (16 atoms, 192 k-points, 6 steps) to 9.8 min (64 atoms, 54 k-points, spin-polarised, 5 steps) on 16 vCPUs (Intel Xeon), summing to 37 min.", "r²SCAN+U single point with band energies, 3 runs (32 atoms, 240 k-points, spin-polarised): from 1.7 min (bands at 10 k-points) to 3.5 min (bands at 174 k-points) on 16 vCPUs (Intel Xeon), summing to 7.6 min.", "r²SCAN+U single point with density of states (32 atoms, 48 k-points, 384-point k-mesh for the density of states, spin-polarised): 77 s on 16 vCPUs (Intel Xeon).", "r²SCAN+U+SOC single point with density of states (32 atoms, 48 k-points, 384-point k-mesh for the density of states): 8.9 min on 16 vCPUs (Intel Xeon).", "r²SCAN+U+SOC single point with band energies (32 atoms, 48 k-points, bands at 15 k-points): 1.8 min on 16 vCPUs (Intel Xeon).", "Together these used 18 vCPU-hours."]}}